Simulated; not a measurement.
{"material": "amorphous Si₆₈Y₂₀Al₁₂ oxynitride with 60% N", "nominal_atomic_percent": {"Al": 4.97, "N": 35.16, "O": 23.44, "Si": 28.15, "Y": 8.28}, "how_its_cells_were_made": "The learned potential PET-MAD-S 1.6 cooled 6 melts of about 100 atoms (starting temperature 3800 to 4100 K) at 84 to 91 K/ps, with its pressure corrected to DFT's, to 45% of their starting temperature, and then to 300 K in a few ps. VASP, in r²SCAN+rVV10 without spin, then relaxed each glass's atoms and volume at 0 K. Springs kept the hot anions from pairing. So fast a quench leaves more disorder than a real glass has, and the composition may really crystallise or unmix.", "cell": "Number 5 of 6. One cell's values scatter about the glass's.", "atoms_in_the_cell": {"Al": 5, "N": 35, "O": 23, "Si": 28, "Y": 8}, "structure": {"method": "A learned potential's quench, last relaxed in r²SCAN+rVV10 by our DFT code.", "cubic_cell_side_angstrom": 10.731, "positions_angstrom": {"Al": [[4.67, 7.08, 0.94], [1.77, 2.23, 4.9], [7.12, 0.62, 0.79], [3.83, 1.72, 9.3], [7.16, 3.52, 2.66]], "N": [[0.72, 3.75, 4.39], [3.66, 6.01, 10.66], [3.51, 2.32, 4.55], [0.86, 8.22, 7.44], [10.61, 3.85, 8.41], [4.3, 8.85, 0.96], [3.16, 10.62, 2.65], [7.48, 4.74, 1.3], [1.1, 0.51, 4.37], [6.84, 0.81, 9.58], [4.8, 5.03, 6.34], [8.82, 3.8, 3.34], [8.06, 3.31, 9.58], [10.34, 8.9, 2.71], [6.8, 3.32, 7.46], [7.54, 5.95, 5.46], [8.9, 1.62, 7.55], [1.0, 1.12, 1.08], [5.6, 9.5, 3.41], [4.77, 1.09, 7.81], [5.84, 6.79, 2.36], [3.09, 0.45, 10.51], [0.93, 6.33, 3.15], [8.33, 10.2, 1.5], [3.17, 6.37, 8.01], [6.76, 9.7, 7.45], [0.93, 1.85, 6.57], [10.14, 7.45, 5.11], [5.32, 7.66, 5.24], [9.9, 10.11, 6.37], [8.58, 7.28, 1.1], [2.35, 8.39, 9.77], [10.06, 4.16, 0.42], [7.82, 8.05, 3.63], [6.46, 6.68, 7.74]], "O": [[10.29, 8.51, 9.89], [5.11, 3.04, 9.61], [9.3, 6.1, 9.4], [5.5, 0.55, 1.4], [1.81, 8.63, 4.32], [8.92, 3.6, 5.94], [3.09, 4.63, 3.25], [6.2, 6.63, 10.59], [2.59, 3.78, 7.26], [1.08, 5.95, 9.82], [8.77, 7.87, 7.18], [10.18, 1.5, 9.8], [2.27, 5.83, 5.5], [0.82, 10.47, 9.06], [9.66, 1.6, 4.69], [4.74, 9.48, 9.14], [1.96, 2.21, 9.14], [7.84, 8.4, 9.44], [7.85, 2.26, 1.32], [5.53, 3.39, 3.18], [3.36, 2.47, 1.77], [3.45, 10.06, 5.43], [6.85, 1.57, 5.49]], "Si": [[2.57, 6.65, 9.61], [6.02, 7.9, 3.64], [9.44, 2.58, 8.82], [9.79, 3.28, 4.55], [2.67, 1.02, 1.45], [8.72, 8.72, 2.22], [4.74, 10.04, 2.11], [1.26, 2.94, 7.76], [1.74, 5.13, 4.02], [3.91, 3.19, 3.16], [3.19, 5.25, 6.77], [2.43, 10.23, 4.14], [0.46, 7.84, 3.7], [10.57, 4.97, 9.78], [5.93, 6.31, 6.09], [5.76, 10.62, 8.52], [10.22, 8.48, 6.5], [6.59, 2.47, 8.98], [7.86, 2.38, 6.48], [7.03, 6.35, 1.23], [9.02, 7.55, 10.19], [0.94, 8.84, 8.99], [7.24, 8.15, 7.91], [1.1, 1.0, 10.12], [10.7, 0.69, 5.72], [8.43, 3.61, 0.47], [8.49, 7.15, 4.85], [3.59, 9.47, 10.31]], "Y": [[10.15, 0.48, 2.53], [4.94, 2.76, 6.16], [8.34, 5.19, 7.44], [8.98, 10.44, 8.56], [5.11, 5.37, 9.13], [9.85, 5.39, 2.24], [2.9, 8.06, 6.27], [5.67, 10.28, 5.44]]}}, "density": {"method": "The volume that VASP's r²SCAN+rVV10 gave after the learned potential's quench.", "known_error": "It was 4% from the measured density (root mean square) in 45 oxide glasses and dense films.", "g_per_cm3": 3.35}, "thermal_conductivity": {"method": "Calculated by the harmonic theory of Allen and Feldman, in r²SCAN+rVV10 without spin, by our plane-wave PAW DFT code. That relaxed the cell's atoms again at its volume, to 0.003 eV/Å, and found its force constants by perturbation theory, at 500 eV and Γ. They were interpolated to 4×4×4 wavevectors, with the long-ranged forces of the Born charges. A mode's diffusivity sums its couplings to the others by the heat flux, and we gave that sum's delta function a Gaussian's standard deviation of 1.6 meV, which is four spacings of the lower half of the modes. The modes have Bose–Einstein statistics, and the structure is frozen at every temperature. Anharmonicity, the long free paths of sound waves, any electrons' heat and a film's interfaces are left out.", "known_error": "It usually reads low, and it failed its check on films. For about 55 bulk oxide glasses at room temperature, it gave a median 0.8 of the measured value, and 0.65 to 1.1 for eight in ten. About a quarter of those were measured as diffusivities, which we multiplied by our own heat capacities. For 19 oxide and nitride films the median was 0.8 too, but that range was 0.5 to 1.6, and it predicted the changes between one laboratory's films no better than assuming none. In–Zn and In–Ga–Zn oxides read 0.45 to 0.75, and no oxide of Hf or Zr could be checked. Other temperatures are nearly unchecked, and the cold values can be much lower still, as Si₃N₄'s was at 100 K.", "at_300_k_w_per_m_k": 0.972, "along_x_y_and_z_at_300_k_w_per_m_k": [1.1, 0.922, 0.891], "by_temperature_w_per_m_k": {"100 K": 0.399, "150 K": 0.606, "200 K": 0.764, "250 K": 0.883, "300 K": 0.972, "400 K": 1.09, "500 K": 1.17, "600 K": 1.21}}, "dielectric_response": {"method": "Perturbation theory in r²SCAN+rVV10 by our DFT code, on a shifted 2×2×2 mesh, with the ions' part from the harmonic modes at Γ. One soft mode can dominate that part in a cell.", "known_error": "These weren't themselves checked against measurements. In 356 oxide cells both constants were a median 2% above those of a method in VASP, whose static constant erred by about 25% against measured oxides. That one was 1.6 to 1.8 times too high for five of nine films with much La or Zr, and only 0.4 to 0.6 of the four highest measured constants, those of Nb₂O₅, SrTa₂O₆, LaLuO₃ and a bismuth borate.", "electronic_dielectric_constant": 3.68, "static_dielectric_constant": 9.53, "mean_born_charges_e": {"Al": 2.7, "N": -2.4, "O": -2.08, "Si": 3.21, "Y": 3.55}}, "run_times": ["r²SCAN+rVV10 relaxation, perturbation theory with a field and Allen–Feldman sums in our DFT code (99 atoms): 393 s on 16 vCPUs (AMD EPYC)."]}